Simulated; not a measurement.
{"formula": "HgGeSe", "space_group": "C2/m", "property": "surface energy and work function", "of": {"face": "(0 0 1)", "termination": "HgSe, with Ge at 0.76 Å beneath it as cut"}, "method": {"name": "r²SCAN+rVV10 on a slab", "program": "dft", "known_error": "In our r²SCAN tests, work functions were 0.2 eV too low on average and up to 0.7 (37 faces of 16 crystals), and five elements' mean surface energies within 21% of measurement; compounds' are untested."}, "notes": ["The surface stress is rough: in our test on one face of a metal, it went from 0.8 to 1.9 N/m with the mesh and the thickness.", "The cut breaks 3.1 Hg–Hg (2.85 Å) bonds per nm², for the two new faces together.", "The slab is bare and stoichiometric. A learned potential (PET-OMat) chose its cut and starting positions, from which r²SCAN+rVV10 relaxed it, with its middle held. A reconstruction may have been missed, and no other thickness was tried.", "The values leave out spin–orbit coupling."], "caution": "Some of these results are doubtful; see the notes after them.", "values": {"surface_energy_J_per_m2": null, "work_function_eV": 4.55, "tensile_surface_stress_averaged_over_directions_N_per_m": 0.1, "outer_atoms_move_out_from_slab_middle_A": {"Se": -0.08, "Hg": 0.27}}, "structure": {"cell": {"a": 17.924, "b": 3.582, "c": 5.022, "beta": 87.39}, "sites": [["Hg", "4i", 0.0407, 0, 0.2373], ["Ge", "4i", 0.3288, 0, 0.6037], ["Se", "4i", 0.1851, 0, 0.7471]], "relaxed_in": "r²SCAN+rVV10", "starting_structure": "a calculated one from the Alexandria database", "slab": {"atoms": 24, "thickness_A": 20.1, "surface_cell": {"a": 3.58, "b": 9.14, "gamma": 78.7}}}, "ground_state": {"method": "r²SCAN+rVV10", "program": "dft", "energy_above_hull_meV_per_atom": 131, "magnetic_order": "none"}, "notes_on_the_results": {"notes": ["Relaxed in a learned potential, the crystal would itself distort in this face's cell. That may have lowered the surface energy by up to 0.05 J/m², so it isn't given as a value. The slab's free planes may have distorted too, so its other values are less sure.", "The slab has a gap of 0.15 eV, at whose middle the Fermi level is taken.", "The atoms of so soft a crystal can stay where the learned potential left them, with forces under the limit, so the outer atoms' moves are unsure.", "The remaining notes are on the crystal's structure and ground state.", "The crystal's relaxation moved far from the starting structure.", "The crystal's strongest bonds, judged by their lengths, formed chains before its relaxation, and now form a three-dimensional network.", "Another structure of this formula, one from Alexandria in space group P2_1/m, lies 59 meV per atom below the crystal."]}, "run_times": {"this_property": ["The learned potential PET-OMat, first guess at the structure, which DFT may not use (6 atoms): 14 s on 4 vCPUs (AMD EPYC).", "The learned potential PET-OMat, screening and relaxations of candidate slabs, 3 runs (at most 112 atoms): from 42 s (1 face) to 5.8 min (14 faces) on 16 vCPUs (Intel Xeon), summing to 9.1 min.", "r²SCAN+rVV10 relaxation in a fixed cell, 5 runs (cell with vacuum): from 31 s (12 atoms, 88 k-points, 5 steps) to 11 min (30 atoms, 44 k-points, 12 steps) on 16 vCPUs, summing to 15 min.", "r²SCAN+rVV10 single point, 8 runs: from 27 s (12 atoms, 176 k-points, cell with vacuum) to 3.8 min (30 atoms, 96 k-points, cell with vacuum) on 16 vCPUs (Intel Xeon), summing to 12 min.", "r²SCAN+rVV10 single point with band energies, 4 runs (cell with vacuum): from 40 s (12 atoms, 176 k-points, bands at 37 k-points) to 2.3 min (30 atoms, 96 k-points, bands at 25 k-points) on 16 vCPUs, summing to 5.0 min.", "Together these used 11 vCPU-hours.", "These runs were for 5 cuts of its faces together."]}}